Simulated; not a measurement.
{"molecule": "ZrF", "what": "The cross section and rate for the ionisation of zirconium monofluoride by electrons, with its polarisability, in the gas", "formula": "FZr", "about": "Each species is calculated as one molecule in vacuum, in its lowest form found. Molecules are chosen to fill series, and some have never been made.", "series": ["The ions of MF, in the gas", "The ions of ZrX, in the gas", "The ions of ZrHₙF, in the gas", "The ions of ZrFₙ, in the gas", "The ions of ZrFClₙ, in the gas", "The ions of ZrF(NMe2)ₙ, in the gas", "The ions of ZrF(OH)ₙ, in the gas"], "method": {"structure": "The lowest form found of the neutral, a doublet, from starts that the learned potential OrbMol-v2 proposed. It was relaxed in ωB97X-D3(BJ), in PySCF.", "cross_section": "The binary-encounter-Bethe (BEB) model of Kim and Rudd (Phys. Rev. A 50, 3954), a formula with no fitted constant, on the binding and kinetic energies of Hartree–Fock orbitals from PySCF 2.15.1. Those are in def2-TZVP. The level with the largest share (85%) of the orbital that ωB97X-D3(BJ)'s ion lacks is moved to ωB97M-V's vertical ionisation energy, as is any that lies above that, and the others keep Hartree–Fock's energies, which are often too deep. The rates depend strongly on those levels, so they're rougher than the peak. It's the total over all the ions that a collision gives, but leaves out excitation followed by autoionisation. Orbitals of like energies are listed together. Atoms beyond Ne have that basis uncontracted, and SBKJC core potentials, after Huo and Kim (Chem. Phys. Lett. 319, 576). Ionisation from those cores is left out.", "on_G₀W₀'s_levels": "The same sum, on ωB97X-D3(BJ)'s orbitals in that basis, with their binding energies from PySCF's G₀W₀ (density-fitted, by analytic continuation), and with no level moved. Each estimates a band of the photoelectron spectrum, without spin–orbit coupling, though beyond about 20 eV a real band often breaks up into satellites. Levels that DFT puts deeper than 40 eV only keep DFT's energies, and are marked so. A level's make-up is Löwdin's, in the free atoms' orbitals. Each spin has levels of its own, which only roughly stand for the ion's multiplets.", "dipole_and_polarisability": "ωB97M-V without its VV10 term, in PySCF, with all electrons in x2c-TZVPPall and diffuse functions. The polarisability is the electronic part alone, from the dipole in small static fields."}, "checks_against_measurements": ["On 1 measured peak cross section of a transition metal's compound, BEB on Hartree–Fock's levels is off by 0.30 Å² (2.0%), but that is too few to judge. BEB on G₀W₀'s levels is off by 9.7%.", "The rates, and the cross sections away from the peak, aren't checked.", "On 23 measured first photoelectron bands of transition metals' compounds (mostly closed shells), G₀W₀ is off by a mean of 0.25 eV (2.6%) and at most 0.7 eV, which passes the limit of 5% that was set beforehand. Their deeper levels aren't checked.", "On 16 measured polarisabilities (of hydrides, halides, three metallocenes and OsO4), ωB97M-V is off by a mean of 0.31 Å³ (3.6%), which passes the limit of 6% that was set beforehand, as do its trends. It had no case like this one, so this counts as unchecked."], "doubts": ["Some of these results are doubtful; see the notes after them."], "vertical_ionisation_energy_eV": {"ωB97M-V": 6.75, "PBE0-D3(BJ)": 6.58, "r²SCAN-D4": 6.65, "B2GP-PLYP-D3(BJ)": 6.72, "CCSD(T)": 6.92}, "Hartree–Fock_orbitals_[binding_eV,kinetic_eV,electrons]": [[6.1, 7.7, 1, "moved to the ionisation energy"], [7.3, 17.3, 1], [9.9, 40.5, 1], [17.4, 79.5, 4], [17.9, 83.9, 2], [39.5, 82.1, 2], [40.9, 41.9, 2], [43.2, 40.8, 2], [44.9, 66.9, 2], [69.7, 27.8, 2], [714.9, 1013.4, 2]], "BEB_cross_section_Å²": {"8 eV": 0.59, "10 eV": 1.64, "12 eV": 2.58, "15 eV": 3.59, "20 eV": 4.71, "30 eV": 5.92, "50 eV": 6.49, "70 eV": 6.45, "100 eV": 6.09, "200 eV": 4.77, "500 eV": 2.83, "1000 eV": 1.74}, "its_peak": {"eV": 57, "Å²": 6.51}, "BEB_rate_coefficient_for_Maxwellian_electrons_m³_per_s": {"kT = 2 eV": {"value": 1.6e-15, "with_the_methods'_highest_and_lowest_ionisation_energies": [1.5e-15, 1.8e-15]}, "kT = 3 eV": {"value": 6.9e-15, "with_the_methods'_highest_and_lowest_ionisation_energies": [6.5e-15, 7.3e-15]}, "kT = 5 eV": {"value": 2.4e-14, "with_the_methods'_highest_and_lowest_ionisation_energies": [2.3e-14, 2.6e-14]}, "kT = 10 eV": {"value": 7.5e-14, "with_the_methods'_highest_and_lowest_ionisation_energies": [7.3e-14, 7.8e-14]}}, "on_G₀W₀'s_levels": {"G₀W₀_levels_[binding_eV,kinetic_eV,electrons,make-up]": [[6.6, 10.7, 1, "87% Zr 5s"], [7.1, 14.2, 1, "80% Zr 5s"], [7.9, 39.7, 1, "96% Zr 4d"], [15.3, 80.3, 4, "92% F 2p"], [15.7, 84.8, 2, "88% F 2p"], [34.6, 100.7, 2, "74% F 2s"], [37.9, 41.6, 2, "100% Zr 4p"], [39.1, 41.2, 2, "100% Zr 4p"], [40.0, 49.8, 2, "78% Zr 4p"], [61.8, 28.0, 2, "99% Zr 4s", "DFT's"], [673.7, 1012.9, 2, "100% F 1s", "DFT's"]], "BEB_cross_section_Å²": {"8 eV": 0.718, "10 eV": 1.99, "12 eV": 3.01, "15 eV": 4.1, "20 eV": 5.49, "30 eV": 6.84, "50 eV": 7.5, "70 eV": 7.44, "100 eV": 7.0, "200 eV": 5.45, "500 eV": 3.22, "1000 eV": 1.96}, "its_peak": {"eV": 56, "Å²": 7.52}, "BEB_rate_coefficient_for_Maxwellian_electrons_m³_per_s": {"kT = 2 eV": 2e-15, "kT = 3 eV": 8.1e-15, "kT = 5 eV": 2.9e-14, "kT = 10 eV": 8.8e-14}, "agreement": "Its first level, at 6.55 eV, is 3% below ωB97M-V's vertical ionisation energy without its spin–orbit shift. Its peak is 16% above that on Hartree–Fock's levels, and its rate at kT = 3 eV is 18% above theirs."}, "in_ωB97M-V": {"dipole_moment_D": 1.7, "mean_polarisability_Å³": 15.3}, "atoms_in_ωB97X-D3(BJ)_Å": "Zr 0.000 0.000 0.000; F -1.429 0.580 1.046", "notes_on_the_results": {"doubts": ["The methods disagree on the spin of ZrF: the quartet is lower in PBE0-D3(BJ) and r²SCAN-D4, by up to 0.18 eV. The relaxed ZrF is taken as the doublet in every method.", "In the reference determinant of B2GP-PLYP-D3(BJ), ZrF is a mixture of spins (⟨S²⟩ is 0.92, against 0.75 for a pure doublet), which makes B2GP-PLYP-D3(BJ) less sure."]}, "run_times": ["ωB97X-D3(BJ) relaxations of a neutral species, with its vibrations, and its single points in four functionals and with spin–orbit coupling, and its ions at that structure, its Hartree–Fock orbitals and its dipole in small fields, in PySCF (2 atoms): 328 s on 4 vCPUs (Intel Xeon).", "ωB97X-D3(BJ) single points of a neutral and its cation, with the neutral's Hartree–Fock orbitals and G0W0 levels, in PySCF (2 atoms): 22 s on 4 vCPUs (Intel Xeon)."]}